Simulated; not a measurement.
{"formula": "MnFe4Si3", "space_group": "Amm2", "property": "surface energy and work function", "of": {"face": "(1 0 0)", "terminations": ["half a plane of Fe, with Mn2FeSi3 at 1.16 Å beneath it as cut", "half a plane of Fe, with Fe3Si3 at 1.17 Å beneath it as cut"]}, "method": {"name": "r²SCAN on a slab", "program": "dft", "known_error": "In our r²SCAN tests on four faces of Fe and Ni, work functions were 0.25 to 1.0 eV too low, and Fe's mean surface energy matched measurement; other magnets' are untested."}, "notes": ["The slab was started in the crystal's magnetic order, and no other was tried at the face.", "The surface stress is rough: in our test on one face of a metal, it went from 0.8 to 1.9 N/m with the mesh and the thickness.", "The moments are sizes, for each element's outermost atoms, however deep those lie. Each is within a sphere whose radius is about 0.4 of its atom's shortest bond, so a change in that bond at the face changes the value by that alone.", "The cut leaves half of one plane on each side, and a face that ends in a whole plane can have very different values.", "The cut breaks 25.1 Fe–Si (2.36 to 2.59 Å), 20.1 Fe–Fe (2.32 to 2.94 Å), 15.0 Mn–Fe (2.83 to 2.95 Å) and 5.0 Mn–Si (2.58 Å) bonds per nm², for the two new faces together.", "The slab's two sides differ, so its energy and stress are their means, and any pair of numbers is in the order of the terminations.", "The slab is bare and stoichiometric. A learned potential (PET-OMat) chose its cut and starting positions, from which r²SCAN relaxed it, with its middle held. A reconstruction may have been missed, and no other thickness was tried.", "The remaining notes are on the crystal's structure and ground state.", "r²SCAN puts the magnetic metals Cr, Fe and Co too low in energy beside many of their compounds, so one that has been made can seem unstable, most of all where that element is among its competing phases.", "r²SCAN can give a metal moments that are too large, or that the real one lacks, and can choose the wrong order."], "caution": "The crystal's structure or ground state is in some doubt; see the notes after the results.", "values": {"mean_surface_energy_J_per_m2": 1.84, "work_function_eV": [3.87, 4.01], "mean_tensile_surface_stress_averaged_over_directions_N_per_m": 1.7, "outer_atoms_move_out_from_slab_middle_A": [{"Fe": -0.09}, {"Fe": -0.08}], "moment_within_spheres_of_topmost_atoms_μB": [{"Fe": 2.34, "Mn": 3.33}, {"Fe": 2.41, "Mn": 3.13}], "their_moment_within_spheres_in_the_crystal_μB": [{"Fe": 1.7, "Mn": 3.17}, {"Fe": 1.7, "Mn": 3.17}]}, "structure": {"cell": {"a": 4.657, "b": 11.615, "c": 6.865}, "sites": [["Mn", "4d", 0, 0.1154, 0], ["Fe", "2a", 0, 0, 0.3624], ["Fe", "2b", 0.5, 0, 0.8618], ["Fe", "4e", 0.5, 0.1156, 0.2343], ["Fe", "8f", 0.2491, 0.17, 0.6163], ["Si", "2a", 0, 0, 0.7073], ["Si", "2b", 0.5, 0, 0.5133], ["Si", "4d", 0, 0.198, 0.3204], ["Si", "4e", 0.5, 0.1977, 0.9156]], "relaxed_in": "r²SCAN", "starting_structure": "a calculated one from the Materials Project", "slab": {"atoms": 48, "thickness_A": 14.0, "surface_cell": {"a": 6.75, "b": 6.75, "gamma": 118.8}}}, "ground_state": {"method": "r²SCAN", "program": "dft", "energy_above_hull_meV_per_atom": 12, "magnetic_order": "ferromagnetic", "kind_of_order_is_decided_in_this_method": false}, "notes_on_the_results": {"notes": ["Another cut of this face gives 1.83 J/m², as the mean of its two sides.", "The remaining notes are on the crystal's structure and ground state.", "The magnetic order is undecided, since the lowest states are too close to rank with confidence."]}, "run_times": {"this_property": ["The learned potential PET-OMat, first guess at the structure, which DFT may not use (16 atoms): 11 s on 4 vCPUs (AMD EPYC).", "The learned potential PET-OMat, screening and relaxations of candidate slabs, 3 runs (at most 96 atoms): from 57 s (1 face) to 3.9 min (14 faces) on 16 vCPUs (AMD EPYC), summing to 6.2 min.", "r²SCAN relaxation in a fixed cell, 4 runs (spin-polarised, cell with vacuum): from 19 min (32 atoms, 48 k-points, 8 steps) to 85 min (48 atoms, 36 k-points, 10 steps) on 16 vCPUs (AMD EPYC), summing to 3.1 h.", "r²SCAN single point, 7 runs (spin-polarised): from 3.4 min (16 atoms, 1,134 k-points) to 18 min (48 atoms, 81 k-points, cell with vacuum) on 16 vCPUs, summing to 63 min.", "Together these used 69 vCPU-hours.", "These runs were for 4 cuts of its faces together."]}}